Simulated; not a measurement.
{"material": "MoSi₂N₄ on GeI₂", "family": "stacked monolayers of unlike semiconductors", "design": {"first": "GeI2", "second": "MoSi2N4"}, "what": "The band offsets of one monolayer on another. The barrier for an electron is the second sheet's conduction edge less the first's, and for a hole the first's valence edge less the second's. Where a sheet's two faces are of different elements, the one named last faces the other sheet. A polar sheet's free structure may be given either way up. No sheet's stability was tested. Structures are Cartesian, in Å.", "method": "Each free sheet is relaxed in r²SCAN+rVV10 within its structure type, after a rough relaxation in PBEsol. Its band edges against the vacuum are HSE06's, with r²SCAN's shift by spin–orbit coupling. A slightly strained common cell, relaxed in r²SCAN+rVV10, adds the dipole that joining makes. It stands for a twisted or incommensurate stack, on which the spacing and binding depend. The sheets' mixing of states and screening of each other are left out, as are excitons, and an alloy is one ordered cell. All is in VASP, without spin polarisation.", "check_against_measurements": {"summary": "No barrier for electrons was scored against a measurement in this family. Five between dichalcogenides of Mo, W or Pt were missed by 0.07 eV on average (Baranowski 2017, Li 2021, Catanzaro 2023, Zhao 2024, Zhang 2025). The one that was found for another sheet, from MoS₂ into BN, is converted from two measurements for holes that disagree (Xing 2020, Huberich 2026), and the calculation is 1.3 eV under their mean. The barrier for holes failed its check, mostly through doubtful measurements that it missed by up to 2.8 eV, as from WSe₂ into SnS₂ (Zribi 2019). It was 0.4 to 0.5 eV too small into BN from three dichalcogenides (Ulstrup 2019, Sushko 2020, Magorrian 2022), and 0.4 too large from MoSe₂ into PbI₂ (Xiao 2020). From WS₂ into GaS it is 0.97 eV, against 0.58 for stoichiometric GaS and 0.92 for a sulphur-poor film (Lu 2021). The least change below is a guess from those misses. No binding energy was checked.", "properties": {"barrier for electrons": {"bar": "unchecked", "least_change_taken_as_resolved": "0.6 eV"}}, "failed": {"barrier for holes": "an error in a change of 1.12 eV, against a bar of 0.35 and 1.07 for predicting no change, mostly through three doubtful measurements among nine"}}, "caution": "Some of these results are doubtful; see the notes after them.", "first": {"name": "GeI2", "formula": "GeI2", "structure_type": "octahedra, like CdI₂", "edges_against_the_facing_vacuum_eV": {"r2SCAN": {"valence": -6.037, "conduction": -3.591}, "HSE06": {"valence": -6.323, "conduction": -3.517}, "HSE06_with_spin_orbit_shift": {"valence": -6.225, "conduction": -3.56}}, "edges_in_this_cell's_zone": ["0.31 Å⁻¹ from Γ", "Γ"], "gap_eV": 2.665, "least_direct_gap_eV": 3.06, "vacuum_rise_from_far_to_facing_side_eV": -0.0, "before_relaxing": {"symbols": ["I", "Ge", "I"], "cell": [[3.7037, 0.0, 0.0], [-1.85185, 3.207498, 0.0], [0.0, 0.0, 16.922763]], "positions": [[-0.0, 2.138332, 7.0], [0.0, 0.0, 8.461381], [1.85185, 1.069166, 9.922763]]}, "relaxed": {"symbols": ["I", "Ge", "I"], "cell": [[4.22701, 0.0, 0.0], [-2.113505, 3.660698, 0.0], [0.0, 0.0, 17.496438]], "positions": [[-0.0, 2.440465, 7.0], [-0.0, 0.0, 8.748219], [2.113505, 1.220233, 10.496438]]}}, "second": {"name": "MoSi2N4", "formula": "MoSi2N4", "structure_type": "seven planes, like MoSi₂N₄", "edges_against_the_facing_vacuum_eV": {"r2SCAN": {"valence": -5.444, "conduction": -3.516}, "HSE06": {"valence": -5.892, "conduction": -3.493}, "HSE06_with_spin_orbit_shift": {"valence": -5.893, "conduction": -3.497}}, "edges_in_this_cell's_zone": ["Γ", "K"], "gap_eV": 2.396, "least_direct_gap_eV": 2.538, "vacuum_rise_from_far_to_facing_side_eV": -0.0, "before_relaxing": {"symbols": ["N", "Si", "N", "Mo", "N", "Si", "N"], "cell": [[2.9484, 0.0, 0.0], [-1.4742, 2.553389, 0.0], [0.0, 0.0, 21.283563]], "positions": [[1.4742, 0.85113, 7.0], [0.0, 1.70226, 7.643982], [0.0, 1.70226, 9.463982], [0.0, 0.0, 10.641782], [0.0, 1.70226, 11.819581], [0.0, 1.70226, 13.639581], [1.4742, 0.85113, 14.283563]]}, "relaxed": {"symbols": ["N", "Si", "N", "Mo", "N", "Si", "N"], "cell": [[2.891217, 0.0, 0.0], [-1.445609, 2.503867, 0.0], [0.0, 0.0, 20.957404]], "positions": [[1.445609, 0.834622, 7.0], [0.0, 1.669245, 7.495911], [0.0, 1.669245, 9.231317], [0.0, -0.0, 10.478702], [0.0, 1.669245, 11.726088], [0.0, 1.669245, 13.461494], [1.445609, 0.834622, 13.957404]]}}, "alignment": "type I, with both carriers lowest in MoSi₂N₄", "barriers_from_first_into_second_eV": {"electron": -0.013, "hole": -0.256}, "stack": {"principal_strains": [[0.0131, 0.0131], [-0.0126, -0.0126]], "spacing_A": 3.47, "rigid_binding_meV_per_A2": 14.04, "rise_of_second_sheet_by_the_dipole_eV": -0.076, "before_relaxing": {"symbols": ["I", "Ge", "I", "I", "Ge", "I", "I", "Ge", "I", "I", "Ge", "I", "N", "Si", "N", "Mo", "N", "Si", "N", "N", "Si", "N", "Mo", "N", "Si", "N", "N", "Si", "N", "Mo", "N", "Si", "N", "N", "Si", "N", "Mo", "N", "Si", "N", "N", "Si", "N", "Mo", "N", "Si", "N", "N", "Si", "N", "Mo", "N", "Si", "N", "N", "Si", "N", "Mo", "N", "Si", "N", "N", "Si", "N", "Mo", "N", "Si", "N", "N", "Si", "N", "Mo", "N", "Si", "N"], "cell": [[8.564539, 0.0, 0.0], [-4.282269, 7.417108, 0.0], [0.0, 0.0, 27.783842]], "positions": [[0.0, 2.472369, 7.0], [0.0, 0.0, 8.748219], [2.141135, 1.236185, 10.496438], [-2.141134, 6.180923, 7.0], [-2.141134, 3.708554, 8.748219], [1e-06, 4.944739, 10.496438], [4.28227, 2.472369, 7.0], [4.28227, 0.0, 8.748219], [6.423405, 1.236185, 10.496438], [2.141136, 6.180923, 7.0], [2.141135, 3.708554, 8.748219], [4.28227, 4.944739, 10.496438], [6.019693, 3.466492, 20.783842], [-1.117423, 4.290615, 20.287931], [-1.117423, 4.290615, 18.552525], [-2.544846, 5.114739, 17.30514], [-1.117423, 4.290615, 16.057754], [-1.117423, 4.290615, 14.322348], [6.019693, 3.466492, 13.826438], [0.31, 3.466492, 20.783842], [1.737424, 4.290615, 20.287931], [1.737424, 4.290615, 18.552525], [0.310001, 5.114739, 17.30514], [1.737424, 4.290615, 16.057754], [1.737424, 4.290615, 14.322348], [0.31, 3.466492, 13.826438], [3.164846, 3.466492, 20.783842], [4.59227, 4.290615, 20.287931], [4.59227, 4.290615, 18.552525], [3.164847, 5.114739, 17.30514], [4.59227, 4.290615, 16.057754], [4.59227, 4.290615, 14.322348], [3.164846, 3.466492, 13.826438], [7.447116, 0.994123, 20.783842], [0.31, 1.818246, 20.287931], [0.31, 1.818246, 18.552525], [-1.117423, 2.642369, 17.30514], [0.31, 1.818246, 16.057754], [0.31, 1.818246, 14.322348], [7.447116, 0.994123, 13.826438], [1.737423, 0.994123, 20.783842], [3.164847, 1.818246, 20.287931], [3.164847, 1.818246, 18.552525], [1.737424, 2.642369, 17.30514], [3.164847, 1.818246, 16.057754], [3.164847, 1.818246, 14.322348], [1.737423, 0.994123, 13.826438], [4.592269, 0.994123, 20.783842], [6.019693, 1.818246, 20.287931], [6.019693, 1.818246, 18.552525], [4.59227, 2.642369, 17.30514], [6.019693, 1.818246, 16.057754], [6.019693, 1.818246, 14.322348], [4.592269, 0.994123, 13.826438], [4.59227, 5.938862, 20.783842], [-2.544846, 6.762985, 20.287931], [-2.544846, 6.762985, 18.552525], [0.31, 0.17, 17.30514], [-2.544846, 6.762985, 16.057754], [-2.544846, 6.762985, 14.322348], [4.59227, 5.938862, 13.826438], [-1.117423, 5.938862, 20.783842], [0.310001, 6.762985, 20.287931], [0.310001, 6.762985, 18.552525], [3.164846, 0.17, 17.30514], [0.310001, 6.762985, 16.057754], [0.310001, 6.762985, 14.322348], [-1.117423, 5.938862, 13.826438], [1.737423, 5.938862, 20.783842], [3.164847, 6.762985, 20.287931], [3.164847, 6.762985, 18.552525], [6.019693, 0.17, 17.30514], [3.164847, 6.762985, 16.057754], [3.164847, 6.762985, 14.322348], [1.737423, 5.938862, 13.826438]]}, "relaxed": {"symbols": ["I", "Ge", "I", "I", "Ge", "I", "I", "Ge", "I", "I", "Ge", "I", "N", "Si", "N", "Mo", "N", "Si", "N", "N", "Si", "N", "Mo", "N", "Si", "N", "N", "Si", "N", "Mo", "N", "Si", "N", "N", "Si", "N", "Mo", "N", "Si", "N", "N", "Si", "N", "Mo", "N", "Si", "N", "N", "Si", "N", "Mo", "N", "Si", "N", "N", "Si", "N", "Mo", "N", "Si", "N", "N", "Si", "N", "Mo", "N", "Si", "N", "N", "Si", "N", "Mo", "N", "Si", "N"], "cell": [[8.564539, 0.0, 0.0], [-4.282269, 7.417108, 0.0], [0.0, 0.0, 27.922546]], "positions": [[-0.001059, 2.471142, 7.000336], [-0.000562, -5e-06, 8.727214], [2.144656, 1.238603, 10.450835], [-2.142917, 6.181016, 7.000364], [-2.143099, 3.707667, 8.729354], [0.000996, 4.945504, 10.458187], [4.282412, 2.472663, 7.0], [4.281743, 0.001513, 8.729999], [6.418638, 1.237035, 10.455056], [2.141795, 6.18158, 7.00009], [2.141919, 3.707768, 8.730055], [4.280283, 4.940565, 10.455001], [6.019745, 3.466937, 20.922488], [-1.11695, 4.291597, 20.411932], [-1.117391, 4.290771, 18.678803], [-2.545196, 5.114223, 17.422493], [-1.118202, 4.290137, 16.162995], [-1.117033, 4.289864, 14.430761], [6.020537, 3.46624, 13.918911], [0.31008, 3.466991, 20.922358], [1.737859, 4.291619, 20.411909], [1.737337, 4.290899, 18.678741], [0.309649, 5.114583, 17.421589], [1.736789, 4.290456, 16.163004], [1.738446, 4.289888, 14.430631], [0.310648, 3.464356, 13.923767], [3.164917, 3.466971, 20.92223], [4.59273, 4.291577, 20.411777], [4.592204, 4.290642, 18.678778], [3.164443, 5.11435, 17.421987], [4.591751, 4.289724, 16.163085], [4.592831, 4.289558, 14.430779], [3.164993, 3.465521, 13.921125], [7.447153, 0.994573, 20.922334], [0.310545, 1.819148, 20.412103], [0.309911, 1.818517, 18.679256], [-1.118158, 2.642495, 17.42252], [0.308848, 1.818656, 16.167836], [0.310507, 1.818095, 14.437882], [7.449716, 0.993197, 13.929448], [1.73751, 0.994597, 20.922546], [3.165276, 1.819218, 20.411917], [3.164928, 1.818431, 18.678941], [1.737236, 2.642625, 17.422615], [3.165101, 1.818376, 16.165231], [3.166365, 1.818123, 14.434058], [1.736752, 0.992747, 13.937153], [4.59235, 0.994564, 20.922207], [6.020158, 1.819233, 20.411774], [6.019584, 1.818351, 18.67878], [4.592071, 2.642308, 17.422154], [6.018637, 1.818223, 16.16304], [6.019878, 1.817937, 14.430748], [4.592132, 0.993456, 13.921124], [4.592316, 5.939294, 20.922337], [-2.54436, 6.763972, 20.412092], [-2.544774, 6.762978, 18.67926], [0.309428, 0.169843, 17.423284], [-2.545096, 6.761848, 16.167878], [-2.544215, 6.762556, 14.437979], [4.593582, 5.940222, 13.929609], [-1.117312, 5.939317, 20.922358], [0.310537, 6.763821, 20.411851], [0.310081, 6.762958, 18.678803], [3.164822, 0.169952, 17.422582], [0.309568, 6.762539, 16.162989], [0.310693, 6.762893, 14.43066], [-1.118162, 5.939299, 13.923863], [1.737482, 5.939325, 20.922483], [3.165265, 6.763933, 20.411935], [3.164571, 6.762945, 18.679037], [6.019122, 0.169903, 17.421974], [3.163542, 6.762235, 16.165752], [3.165457, 6.762398, 14.434739], [1.738618, 5.938823, 13.920109]]}}, "notes_on_the_results": {"warnings": ["One barrier is too near zero for this method to settle the type of alignment."]}, "run_times": ["r²SCAN+rVV10 relaxation of a free sheet in VASP, on 8×8 k-points (3 atoms): 462 s on 16 vCPUs (AMD EPYC).", "r²SCAN and HSE06 bands of a free sheet in VASP, on 12×12 k-points (3 atoms): 121 s on 16 vCPUs (AMD EPYC).", "r²SCAN bands of a free sheet with spin–orbit coupling in VASP, on 24×24 k-points (3 atoms): 313 s on 16 vCPUs (AMD EPYC).", "r²SCAN+rVV10 relaxation of a free sheet in VASP, on 11×11 k-points (7 atoms): 274 s on 16 vCPUs (AMD EPYC).", "r²SCAN and HSE06 bands of a free sheet in VASP, on 18×18 k-points (7 atoms): 652 s on 16 vCPUs (AMD EPYC).", "r²SCAN bands of a free sheet with spin–orbit coupling in VASP, on 36×36 k-points (7 atoms): 865 s on 16 vCPUs (AMD EPYC).", "r²SCAN+rVV10 search for the stack's spacing in VASP, on 3×3 k-points (75 atoms): 1,740 s on 16 vCPUs (AMD EPYC).", "r²SCAN+rVV10 relaxation of the stack in VASP, on 3×3 k-points (75 atoms): 1,870 s on 16 vCPUs (AMD EPYC).", "r²SCAN+rVV10 energy and dipole of the stack in VASP, on 3×3 k-points (75 atoms): 1,303 s on 16 vCPUs (AMD EPYC).", "r²SCAN+rVV10 energy and dipole of the stack's lower sheet in VASP, on 3×3 k-points (12 atoms): 206 s on 16 vCPUs (AMD EPYC).", "r²SCAN+rVV10 energy and dipole of the stack's upper sheet in VASP, on 3×3 k-points (63 atoms): 774 s on 16 vCPUs (AMD EPYC)."]}